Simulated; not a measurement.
{"series": "9.93 guests per nm² at the asymmetric 82° boundary (-1 3 -2)/(-1 0 1) of TiSi2 (C54)", "what_changes": "the guest", "about": "These values are gathered from the members' own records, and the series may have further members that aren't given here. A pair of members is compared in the methods that have both. The methods disagree on it if two put it in opposite orders, each by more than any stated margin, and it's otherwise too close to tell if one is within that margin. Signs are counted likewise. A percentage is null where the mean size is within the margin. Agreement between methods doesn't show that they're right.", "quantities": [{"quantity": "the added specific resistance at 300 K, in fΩ m²", "methods_and_checks": ["Plane-wave DFT, of one flat boundary in a small repeat, which r²SCAN relaxed from learned potentials' proposals. Clean, it has about 2.0 fΩ m² in r²SCAN. A resistance is from the Landauer transmission, and leaves out the perfect crystals' ballistic one. We found no usable measurement of what a known amount of an impurity adds to a boundary's resistance. On elemental metals' clean boundaries this method missed its lab check, as in earlier studies, since real polycrystals resisted up to several times as much. These energies haven't been compared with measurements."], "members": [{"member": "Si in place of Ti", "note": "The added resistance includes any change of the host's own form, which wasn't told apart from the guests' effect. Fewer than two of the independent searches ended on a form that r²SCAN puts within 0.03 J/m² of this one, so a lower one may well exist.", "r²SCAN": 1.39, "PBEsol": 1.29, "LAK": 1.5}, {"member": "Ti in place of Si", "note": "The added resistance includes any change of the host's own form, which wasn't told apart from the guests' effect. Fewer than two of the independent searches ended on a form that r²SCAN puts within 0.03 J/m² of this one, so a lower one may well exist. Atoms in the middle between the two boundaries lie up to 0.2 Å from the crystal's sites, so the junction is strained where it meets the perfect crystals, and a longer cell may give other values. The disturbed atoms spread over 13 Å, which leaves on average only 4 Å of undisturbed crystal between one boundary and the next, so thicker grains may give other values.", "r²SCAN": 1.35, "PBEsol": 1.34, "LAK": 1.36}], "agreement": {"margin": 0.03, "all methods": {"on_each_member's_sign": {"agree": 2, "disagree": 0}, "on_each_pair's_order": {"agree": 0, "disagree": 1}}, "PBEsol against r²SCAN": {"on_each_member's_sign": {"agree": 2, "disagree": 0}, "on_each_pair's_order": {"agree": 0, "disagree": 1}, "mean_difference": -0.055, "mean_absolute_difference_as_percent_of_the_mean_size": 4.0, "mean_absolute_difference_in_changes_between_members_as_percent_of_their_mean_size": 225.0}, "LAK against r²SCAN": {"on_each_member's_sign": {"agree": 2, "disagree": 0}, "on_each_pair's_order": {"agree": 1, "disagree": 0}, "mean_difference": 0.06, "mean_absolute_difference_as_percent_of_the_mean_size": 4.4, "mean_absolute_difference_in_changes_between_members_as_percent_of_their_mean_size": 250.0}}}, {"quantity": "the segregation energy from the bulk, in eV for each guest, which favours the boundary if negative", "methods_and_checks": ["Plane-wave DFT, of one flat boundary in a small repeat, which r²SCAN relaxed from learned potentials' proposals. Clean, it has about 2.0 fΩ m² in r²SCAN. A resistance is from the Landauer transmission, and leaves out the perfect crystals' ballistic one. We found no usable measurement of what a known amount of an impurity adds to a boundary's resistance. On elemental metals' clean boundaries this method missed its lab check, as in earlier studies, since real polycrystals resisted up to several times as much. These energies haven't been compared with measurements."], "members": [{"member": "Si in place of Ti", "note": "The added resistance includes any change of the host's own form, which wasn't told apart from the guests' effect. Fewer than two of the independent searches ended on a form that r²SCAN puts within 0.03 J/m² of this one, so a lower one may well exist.", "r²SCAN": -1.99, "PBEsol": -1.51, "RPBE": -1.73}, {"member": "Ti in place of Si", "note": "The added resistance includes any change of the host's own form, which wasn't told apart from the guests' effect. Fewer than two of the independent searches ended on a form that r²SCAN puts within 0.03 J/m² of this one, so a lower one may well exist. Atoms in the middle between the two boundaries lie up to 0.2 Å from the crystal's sites, so the junction is strained where it meets the perfect crystals, and a longer cell may give other values. The disturbed atoms spread over 13 Å, which leaves on average only 4 Å of undisturbed crystal between one boundary and the next, so thicker grains may give other values.", "r²SCAN": -1.36, "PBEsol": -1.26, "RPBE": -1.22}], "agreement": {"margin": 0.1, "all methods": {"on_each_member's_sign": {"agree": 2, "disagree": 0}, "on_each_pair's_order": {"agree": 1, "disagree": 0}}, "PBEsol against r²SCAN": {"on_each_member's_sign": {"agree": 2, "disagree": 0}, "on_each_pair's_order": {"agree": 1, "disagree": 0}, "mean_difference": 0.29, "mean_absolute_difference_as_percent_of_the_mean_size": 17.3, "mean_absolute_difference_in_changes_between_members_as_percent_of_their_mean_size": 60.3}, "RPBE against r²SCAN": {"on_each_member's_sign": {"agree": 2, "disagree": 0}, "on_each_pair's_order": {"agree": 1, "disagree": 0}, "mean_difference": 0.2, "mean_absolute_difference_as_percent_of_the_mean_size": 11.9, "mean_absolute_difference_in_changes_between_members_as_percent_of_their_mean_size": 19.0}}}]}